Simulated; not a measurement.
{"formula": "Tl2FePd3S6", "space_group": "P-3m1", "property": "band gap", "method": {"name": "HSE06, without phonons or spin–orbit coupling, but for the values that name the coupling", "program": "dft", "known_error": "In our tests on 44 magnetic insulators of 3d metals, HSE06 missed the measured gap, mostly an edge of absorption, by 0.7 eV on average, and was usually too wide."}, "notes": ["Whether the gap is direct is judged in the zone of the magnetic cell, which is twice as large as the crystal's primitive cell and folds its bands.", "HSE06 can open a false gap in a magnetic chalcogenide, pnictide or intermetallic compound of V, Cr, Fe, Co or Ni that is really a metal, or make a real gap far too wide: in one of our tests three times the measured one.", "That is with the moments along c, and is only an estimate, since a magnet's band edges may be other states in the two methods.", "The remaining notes are on the crystal's structure and ground state.", "r²SCAN's large moments can open a gap in a chalcogenide or pnictide of Fe, Co or Ni that is really a metal, as FeSe is, though a real gap may also be over twice as wide.", "r²SCAN can choose the wrong magnetic order, or give one to a crystal that really has none."], "caution": "The crystal's structure or ground state is in some doubt; see the notes after the results.", "values": {"band_gap_eV": 0.92, "gap_type": "indirect", "least_direct_gap_eV": 0.97, "band_gap_with_spin_orbit_eV": 0.88}, "structure": {"cell": {"a": 6.896, "c": 6.176}, "sites": [["Tl", "2d", "1/3", "2/3", 0.3868], ["Fe", "1a", 0, 0, 0], ["Pd", "3e", 0.5, 0, 0], ["S", "6i", 0.1643, 0.8357, 0.7999]], "relaxed_in": "r²SCAN", "starting_structure": "a calculated one, made by putting other elements into a structure from the Materials Project or the Crystallography Open Database and relaxing it with the learned potential PET-OMat"}, "ground_state": {"method": "r²SCAN", "program": "dft", "energy_above_hull_meV_per_atom": 32, "band_gap_eV": 0.66, "band_gap_with_spin_orbit_eV": 0.62, "magnetic_order": "antiferromagnetic"}, "notes_on_the_results": {"notes": ["The gap with spin–orbit coupling is HSE06's, less the 0.04 eV that the coupling takes from the gap in r²SCAN on this structure.", "The remaining notes are on the crystal's structure and ground state.", "In its magnetic order, a distortion strains the crystal by up to 0.6%, which is averaged out in the structure that is given."]}, "run_times": {"this_property": ["HSE06 single point with band energies (24 atoms, 18 k-points, bands at 9 k-points, spin-polarised): 4.6 min on 16 vCPUs (Intel Xeon).", "HSE06 single point with band energies (24 atoms, 18 k-points, bands at 9 k-points, spin-polarised): 5.2 min on 32 vCPUs (Intel Xeon).", "PBEsol+U single point, 2 runs (24 atoms, 12 k-points, spin-polarised): 45 to 61 s each on 4 vCPUs (Intel Xeon).", "PBEsol+U search for the lowest filling of the orbitals (24 atoms, 12 k-points, spin-polarised, light settings): 8.9 min on 16 vCPUs (Intel Xeon).", "Together these used 6.5 vCPU-hours."]}}